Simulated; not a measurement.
{"title": "H* + H* → H₂(g), at neighbouring atoms of two dimers in one row (Si–H and Si–H) on H-covered Si₀.₂₅Ge₀.₇₅(001)-2×1", "sort": "recombinative desorption", "process": "epitaxy on Si₀.₂₅Ge₀.₇₅ from the vapour, or its doping, pretreatment or contamination", "equation": "H* + H* → H₂(g)", "surface": "H-covered Si₀.₂₅Ge₀.₇₅(001)-2×1: rows of dimers, eight to a cell. Each dangling bond bears H. The site is neighbouring atoms of two dimers in one row (Si and Si), which each bear H. In the equation, * marks a group on the surface.", "series": [{"series": "recombinative desorption, as the crystal changes (reaction: H* + H* → H₂(g); face: (001)-2×1; cover of the other sites: H; site: neighbouring atoms of two dimers in one row)", "what_changes": "the crystal", "here": "Si₀.₂₅Ge₀.₇₅, at neighbouring atoms of two dimers in one row (Si–H and Si–H)"}, {"series": "recombinative desorption, as the site changes (reaction: H* + H* → H₂(g); crystal: Si₀.₂₅Ge₀.₇₅; face: (001)-2×1; cover of the other sites: H)", "what_changes": "the site", "here": "at neighbouring atoms of two dimers in one row (Si–H and Si–H)"}, {"series": "recombinative desorption, as the cover of the other sites changes (reaction: H* + H* → H₂(g); crystal: Si₀.₂₅Ge₀.₇₅; face: (001)-2×1; at neighbouring atoms of two dimers in one row (Si–H and Si–H))", "what_changes": "the cover of the other sites", "here": "H"}, {"series": "recombinative desorption, as the reaction changes (crystal: Si₀.₂₅Ge₀.₇₅; face: (001)-2×1; cover of the other sites: H; site: neighbouring atoms of two dimers in one row)", "what_changes": "the reaction", "here": "H* + H* → H₂(g), at neighbouring atoms of two dimers in one row (Si–H and Si–H)"}, {"series": "recombinative desorption, as the strain changes (reaction: H* + H* → H₂(g); crystal: Si₀.₂₅Ge₀.₇₅; face: (001)-2×1; cover of the other sites: H; at neighbouring atoms of two dimers in one row (Si–H and Si–H))", "what_changes": "the strain", "here": "none"}], "method": {"slab": "The slab has 7 atomic layers, and was built at the weighted mean of the r²SCAN+rVV10 lattice constants of Si and Ge. Its atoms are in one fixed random arrangement, apart from the site's, and other arrangements would give other values. Its lowest two layers are held, as is the underside's ending of H. The top's reconstruction and cover were chosen, and weren't tested against others. For this record DFT relaxed all but the 64 held atoms of the slab's 160 (Ge₈₄Si₂₈H₄₈), in a periodic cell of 15.84 by 15.84 Å at 90° (2.51 nm²) that is 25 Å high.", "dft": "Plane-wave PAW DFT in our DFT code, with a cutoff of 510 eV (around which the plane waves fade out), the single k-point (0.25, 0.25), Gaussian smearing of 0.02 eV and a dipole correction. Each gas is one molecule in a box, at the same cutoff. Structures were converged on r²SCAN+rVV10's own forces, to 0.03 eV/Å unless a doubt says otherwise, by our optimiser, in which a learned potential only chooses the next point. Each energy is then a single point with a search for lower electronic states, magnetic ones included. The values in HSE06-D3(BJ), rev-vdW-DF2 and RPBE are such single points on r²SCAN+rVV10's structures, and not those methods' own minima or saddles. RPBE has no dispersion term, so can put a state that dispersion binds, as it does a large adsorbed molecule, far too high.", "search": "Paths were searched with the potential PET-MAD (PET-MAD-S 1.6, learned from r²SCAN without spin), with D3(BJ) added. From 1 choice of reacting atoms it relaxed 95 poses with the bonds half made, tried to climb from 1 of them to saddles, and drove the bonds from 10 other starts, and found 11 paths, repeats included. One of the lowest paths was then tried in DFT. Each saddle has a negative curvature in DFT, and was followed down on both sides. A lower path, or another reaction altogether, may exist.", "zero_point_terms": "They are harmonic, from the vibrations of 11 atoms at and around the reacting bonds, with all the others held. Each is for r²SCAN+rVV10's own states, and needn't suit a method whose value is between others."}, "known_errors": ["This sort of step missed our check against measurements. Against 6 measured barriers to the desorption of H₂ from Si, Ge and diamond, and of HCl and HBr from Ge, with zero-point terms added and the lowest of our mechanisms for each, r²SCAN+rVV10 was off by 0.33 eV on average (15% of their mean size), and too high in 4. On the same structures the error was 0.34 eV (15%) in HSE06-D3(BJ), 0.43 eV (19%) in rev-vdW-DF2, 0.49 eV (21%) in RPBE. Of 8 differences over 0.3 eV between those cases, r²SCAN+rVV10 had the right sign in 8, and was off by 0.63 eV (39%) on average. Most of the references rest on desorption peaks with an assumed prefactor, and are uncertain by about 15%. The largest misses, on diamond, are each for one mechanism. ", "In 94 random steps of this kind, a second search with two to four times the tries found a path more than 0.1 eV lower, or one with no barrier, in 6, where barriers averaged 1.0 eV. Six slower ones hadn't ended, and neither search can find a mechanism that wasn't among its routes.", "On our structures, mostly of non-metals, VASP's single points repeated 133 of r²SCAN+rVV10's barriers to 0.008 eV on average (1% of their mean size), and 159 reaction energies to 0.012 eV (1%). A finer k-mesh moved such values by under 0.01 eV on average (under 1%), and by 0.17 eV at most.", "Energies are electronic ones, extrapolated to no smearing, with no zero-point, thermal or entropy terms and no spin–orbit coupling. They hold for this slab and coverage, and the slab's size wasn't varied for this case."], "reacting_bonds": {"site_and_mechanism": "the two groups join and leave", "bonds_to_form": ["H159–H160"], "bonds_to_break": ["Si11–H159", "Si15–H160"]}, "outcome": "One saddle was found on the path.", "values": [{"quantity": "barrier", "definition": "The energy of the saddle less that of the surface before the step.", "eV": {"r²SCAN+rVV10": 2.38, "HSE06-D3(BJ)": 2.36, "rev-vdW-DF2": 2.09, "RPBE": 2.15}, "agreement": "The slab's 3 methods with dispersion span 0.29 eV, or 12% of r²SCAN+rVV10's value.", "zero_point_term_to_add_eV": {"r²SCAN+rVV10": -0.1}}, {"quantity": "reverse barrier", "definition": "The energy of the saddle less that of the path's end.", "eV": {"r²SCAN+rVV10": 0.09, "HSE06-D3(BJ)": 0.08, "rev-vdW-DF2": -0.06, "RPBE": 0.04}, "agreement": "The slab's 3 methods with dispersion disagree on the sign, and span 0.15 eV.", "zero_point_term_to_add_eV": {"r²SCAN+rVV10": 0.02}}, {"quantity": "largest rise", "definition": "Each method's own largest rise from one state to a later one, between the reactants and the products, among the states that it calculated. In r²SCAN+rVV10 it's from the surface before the step to the saddle.", "eV": {"r²SCAN+rVV10": 2.38, "HSE06-D3(BJ)": 2.36, "rev-vdW-DF2": 2.22, "RPBE": 2.15}, "agreement": "The slab's 3 methods with dispersion span 0.16 eV, or 7% of r²SCAN+rVV10's value.", "zero_point_term_to_add_eV": {"r²SCAN+rVV10": -0.1}}, {"quantity": "reaction energy", "definition": "The energy of the products apart less that of the surface before the step. It's negative where the step releases energy. The surface after is the lowest of 3 relaxed forms.", "eV": {"r²SCAN+rVV10": 2.33, "HSE06-D3(BJ)": 2.35, "rev-vdW-DF2": 2.22, "RPBE": 2.09}, "agreement": "The slab's 3 methods with dispersion agree on the sign, and span 0.13 eV, or 6% of r²SCAN+rVV10's value. RPBE, without dispersion, has the same sign as r²SCAN+rVV10.", "zero_point_term_to_add_eV": {"r²SCAN+rVV10": -0.15}}, {"quantity": "reaction energy before anything leaves", "definition": "The energy of the path's end less that of the surface before the step.", "eV": {"r²SCAN+rVV10": 2.29, "HSE06-D3(BJ)": 2.28, "rev-vdW-DF2": 2.15, "RPBE": 2.11}, "agreement": "The slab's 3 methods with dispersion agree on the sign, and span 0.14 eV, or 6% of r²SCAN+rVV10's value. RPBE, without dispersion, has the same sign as r²SCAN+rVV10.", "zero_point_term_to_add_eV": {"r²SCAN+rVV10": -0.11}}, {"quantity": "desorption energy of what leaves", "definition": "The energy of the products apart less that of the path's end. It includes the surface's relaxation afterwards, and no barrier to it was searched for.", "eV": {"r²SCAN+rVV10": 0.04, "HSE06-D3(BJ)": 0.08, "rev-vdW-DF2": 0.07, "RPBE": -0.02}, "agreement": "The slab's 3 methods with dispersion agree on the sign, and span 0.04 eV.", "zero_point_term_to_add_eV": {"r²SCAN+rVV10": -0.04}}], "rate_constants": {"about": "log₁₀ of rates in s⁻¹ over one saddle at one site, by harmonic transition-state theory. Each takes its method's energies, and r²SCAN+rVV10's quantum vibrations of the atoms that the zero-point terms cover, with those under 50 cm⁻¹ raised to that. The spread is that of the methods with dispersion. It isn't the whole error, since tunnelling, other paths, anharmonic motion and the other atoms' entropy are left out. None is given where a barrier is too low for the theory, or from a molecule that the method binds by under 3kT. They haven't been checked against measurements, and aren't rates of growth or etching.", "tables": [{"of": "From the surface before the step over the saddle.", "rates": [{"celsius": 300, "log10_per_second": {"r²SCAN+rVV10": -6.5, "HSE06-D3(BJ)": -6.4, "rev-vdW-DF2": -4.0, "RPBE": -4.5}, "spread_in_decades": 2.5}, {"celsius": 400, "log10_per_second": {"r²SCAN+rVV10": -3.4, "HSE06-D3(BJ)": -3.3, "rev-vdW-DF2": -1.3, "RPBE": -1.7}, "spread_in_decades": 2.1}, {"celsius": 500, "log10_per_second": {"r²SCAN+rVV10": -1.2, "HSE06-D3(BJ)": -1.1, "rev-vdW-DF2": 0.7, "RPBE": 0.3}, "spread_in_decades": 1.9}]}]}, "states": {"about": "All of these are r²SCAN+rVV10's, unless a key names another method. An atom's number is its place in the cell, and a bonded neighbour is any atom within about 1.3 times the sum of the covalent radii, which at a saddle can be a mere contact. Energies count from the surface before the step, with any arriving gas far away. An imaginary wavenumber is from DFT's curvature along a direction that the optimiser's model gave, so its size is a lower limit. Stiff vibrations are the harmonic ones above 1300 cm⁻¹, of the atoms around the reacting bonds alone. Bader's charges are left out where their basins were doubtful, and on a slab with covalent bonds between like atoms, where their signs can mislead. Löwdin's are on another scale, and are too positive by the electrons that their orbitals miss, as their mean shows. Atoms' moments are Hirshfeld's. A slab's gap and edges are those of the whole thin slab at its k-points, surface states and underside included, so they aren't the material's own. Those points omit Γ, so they can overstate even the slab's gap, and serve only to compare states. Where a molecule has no bound empty level, its LUMO is a state of its box. The dipole is the whole cell's, and is positive where its positive end is on top.", "in_order": [{"state": "the surface before the step", "is": "a minimum", "energy_eV": 0.0, "lengths_Å": {"H159–H160": 3.94, "Si11–H159": 1.49, "Si15–H160": 1.49}, "stiff_vibrations_per_cm": [2055, 2059, 2158, 2160], "bonded_neighbours_Å": {"Si11": "H159 1.49, Ge23 2.40, Ge27 2.41, Ge12 2.44", "Si15": "H160 1.49, Si31 2.36, Ge27 2.41, Ge16 2.44", "H159": "Si11 1.49", "H160": "Si15 1.49"}, "loewdin_charges_e": {"Si11": 0.22, "Si15": 0.19, "H159": -0.04, "H160": -0.04, "mean of all atoms": 0.03}, "gap_eV": {"r²SCAN+rVV10": 1.86, "HSE06-D3(BJ)": 2.27}, "band_edges_from_the_vacuum_eV": {"r²SCAN+rVV10": {"highest_filled": -5.14, "lowest_empty": -3.28}, "HSE06-D3(BJ)": {"highest_filled": -5.33, "lowest_empty": -3.07}}, "dipole_e_Å": 0.21}, {"state": "the path's start", "is": "a minimum", "energy_eV": 0.0, "lengths_Å": {"H159–H160": 3.94, "Si11–H159": 1.49, "Si15–H160": 1.49}}, {"state": "the saddle", "is": "a saddle", "energy_eV": 2.38, "lengths_Å": {"H159–H160": 0.81, "Si11–H159": 2.25, "Si15–H160": 2.25}, "angles_deg": {"Si11–H159–H160": 132, "Si15–H160–H159": 132}, "imaginary_wavenumber_per_cm": 347, "stiff_vibrations_per_cm": [2052, 2056, 2999], "bonded_neighbours_Å": {"Si11": "Ge27 2.39, Ge23 2.42, Ge12 2.45", "Si15": "Si31 2.38, Ge27 2.38, Ge16 2.45", "H159": "H160 0.81", "H160": "H159 0.81"}, "loewdin_charges_e": {"Si11": 0.09, "Si15": 0.06, "H159": 0.01, "H160": 0.01, "mean of all atoms": 0.03}, "moments_muB": {"cell": 0.0, "Si15": -0.29, "Si11": 0.28}, "gap_eV": {"r²SCAN+rVV10": 1.17, "HSE06-D3(BJ)": 1.51}, "dipole_e_Å": 0.15}, {"state": "the path's end", "is": "a minimum", "energy_eV": 2.29, "lengths_Å": {"H159–H160": 0.75, "Si11–H159": 3.09, "Si15–H160": 3.09}, "stiff_vibrations_per_cm": [2053, 2058, 4326], "bonded_neighbours_Å": {"Si11": "Ge23 2.40, Ge27 2.40, Ge12 2.45", "Si15": "Si31 2.35, Ge27 2.40, Ge16 2.44", "H159": "H160 0.75", "H160": "H159 0.75"}, "loewdin_charges_e": {"Si11": 0.09, "Si15": 0.06, "H159": 0.03, "H160": 0.03, "mean of all atoms": 0.03}, "moments_muB": {"cell": 0.0, "Si15": -0.56, "Si11": 0.55}, "gap_eV": {"r²SCAN+rVV10": 1.21, "HSE06-D3(BJ)": 1.49}, "dipole_e_Å": 0.17}, {"state": "the surface after the step", "is": "a minimum", "stiff_vibrations_per_cm": [2054, 2058], "bonded_neighbours_Å": {"Si11": "Ge23 2.40, Ge27 2.41, Ge12 2.45", "Si15": "Si31 2.35, Ge27 2.40, Ge16 2.44"}, "loewdin_charges_e": {"Si11": 0.09, "Si15": 0.07, "mean of all atoms": 0.03}, "moments_muB": {"cell": 0.0, "Si15": -0.59, "Si11": 0.58}, "gap_eV": {"r²SCAN+rVV10": 1.19, "HSE06-D3(BJ)": 1.48}, "band_edges_from_the_vacuum_eV": {"r²SCAN+rVV10": {"highest_filled": -5.06, "lowest_empty": -3.87}, "HSE06-D3(BJ)": {"highest_filled": -5.23, "lowest_empty": -3.74}}, "dipole_e_Å": 0.17}, {"state": "the leaving gas", "is": "a molecule of H₂", "lengths_Å": {"H159–H160": 0.74}, "stiff_vibrations_per_cm": [4431], "bonded_neighbours_Å": {"H159": "H160 0.74", "H160": "H159 0.74"}, "loewdin_charges_e": {"H159": 0.04, "H160": 0.04, "mean of all atoms": 0.04}, "homo_lumo_gap_eV": {"r²SCAN+rVV10": 10.91, "HSE06-D3(BJ)": 11.49}}]}, "structures": {"about": "Positions in Å of the reacting groups and the atoms that hold them, with the vacuum along +z. The slab is periodic in its plane, so two bonded atoms may be printed a cell apart. The minima and saddles are r²SCAN+rVV10's.", "the path's start": "Si11 8.68 7.96 15.26; Ge12 11.13 7.95 15.29; Si15 8.66 11.93 15.19; Ge16 11.11 11.91 15.23; Ge23 8.05 5.97 14.07; Ge27 8.07 9.92 14.00; Si31 8.08 13.85 13.96; H159 8.15 8.01 16.66; H160 8.12 11.94 16.58", "the saddle": "Si11 8.68 8.03 15.25; Ge12 11.13 7.96 15.28; Si15 8.67 11.86 15.17; Ge16 11.11 11.90 15.22; Ge23 8.05 5.99 14.12; Ge27 8.06 9.92 13.92; Si31 8.07 13.84 13.99; H159 8.43 9.57 16.87; H160 8.42 10.38 16.85", "the path's end": "Si11 8.68 7.95 15.25; Ge12 11.13 7.94 15.29; Si15 8.67 11.94 15.16; Ge16 11.11 11.92 15.23; Ge23 8.05 5.96 14.07; Ge27 8.05 9.92 14.03; Si31 8.07 13.86 13.95; H159 8.68 9.64 17.84; H160 8.69 10.39 17.83"}, "run_times": ["relaxations with the learned potential PET-MAD and D3(BJ) (160 atoms): 53 s on 8 vCPUs (Intel Xeon).", "search for the step's paths with the learned potential PET-MAD and D3(BJ) (160 atoms): 759 s on 16 vCPUs (AMD EPYC).", "r²SCAN+rVV10 relaxation in our DFT code, with the learned potential PET-MAD choosing the steps, 4 runs (158 to 160 atoms): 137 to 417 s each on 16 vCPUs (AMD EPYC, Intel Xeon).", "r²SCAN+rVV10 single point in our DFT code, with a search for lower electronic states, 8 runs (158 to 160 atoms): 237 to 1,391 s each on 16 vCPUs (AMD EPYC, Intel Xeon).", "r²SCAN+rVV10 search for saddles and their ends in our DFT code, with the learned potential PET-MAD choosing the steps (160 atoms): 2,485 s on 16 vCPUs (AMD EPYC).", "r²SCAN+rVV10 relaxation of a molecule in our DFT code, with the learned potential PET-MAD choosing the steps (2 atoms): 16 s on 8 vCPUs (Intel Xeon).", "r²SCAN+rVV10 single point of a molecule in our DFT code, with a search for lower electronic states (2 atoms): 62 s on 8 vCPUs (Intel Xeon).", "rev-vdW-DF2 single point of a molecule in our DFT code, with a search for lower electronic states (2 atoms): 14 s on 8 vCPUs (AMD EPYC).", "RPBE single point of a molecule in our DFT code, with a search for lower electronic states (2 atoms): 11 s on 8 vCPUs (Intel Xeon).", "HSE06-D3(BJ) single point of a molecule in our DFT code, with a search for lower electronic states (2 atoms): 19 s on 8 vCPUs (Intel Xeon).", "rev-vdW-DF2 single point in our DFT code, with a search for lower electronic states (160 atoms): 180 s on 16 vCPUs (AMD EPYC).", "RPBE single point in our DFT code, with a search for lower electronic states (160 atoms): 158 s on 16 vCPUs (AMD EPYC).", "HSE06-D3(BJ) single point in our DFT code, with a search for lower electronic states (160 atoms): 30 s on one H200.", "rev-vdW-DF2 single points on 3 structures in our DFT code, with a search for lower electronic states (160 atoms): 1,229 s on 16 vCPUs (AMD EPYC).", "RPBE single points on 3 structures in our DFT code, with a search for lower electronic states (160 atoms): 1,207 s on 16 vCPUs (AMD EPYC).", "HSE06-D3(BJ) single points on 3 structures in our DFT code, with a search for lower electronic states (160 atoms): 101 s on one H200.", "r²SCAN+rVV10 force constants by finite differences in our DFT code, 4 runs (158 to 160 atoms): 1,606 to 9,218 s each on 16 vCPUs (AMD EPYC).", "r²SCAN+rVV10 force constants by finite differences in our DFT code (2 atoms): 49 s on 8 vCPUs (Intel Xeon)."]}